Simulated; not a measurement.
{"formula": "LaIr2O6", "space_group": "P-31m", "property": "band gap", "method": {"name": "HSE06, without phonons or spin–orbit coupling", "program": "The DFT code (and the DFT code for the ground state's spin–orbit coupling)", "known_error": "In our one test on a magnet of a 4d or 5d metal HSE06's gap was about 2 eV wider than the measured one, and in 44 magnetic insulators of 3d metals it missed by 0.7 eV on average."}, "notes": ["Whether the gap is direct is judged in the zone of the magnetic cell, which is twice as large as the crystal's primitive cell and folds its bands.", "HSE06 with spin–orbit coupling isn't set up here for magnets.", "Spin–orbit coupling, which is left out, may change this gap.", "An atomic sphere holds only a third to three quarters of a 4d or 5d ion's spin.", "The remaining notes are on the crystal's structure and ground state.", "The ground state's two gaps alone don't show whether spin–orbit coupling has inverted the bands.", "The magnetic orders were compared without spin–orbit coupling, which is strong on Ir, and can change which is lowest.", "r²SCAN can choose the wrong magnetic order, or give one to a crystal that really has none."], "caution": "Some of these results are doubtful; see the notes after them.", "structure": {"cell": {"a": 5.264, "c": 5.112}, "sites": [["La", "1a", 0, 0, 0], ["Ir", "2d", "1/3", "2/3", 0.5], ["O", "6k", 0.3663, 0, 0.2927]], "relaxed_in": "r²SCAN", "starting_structure": "a calculated one from the Alexandria database"}, "values": {"band_gap_eV": 0.74, "gap_type": "indirect", "least_direct_gap_eV": 0.81, "band_gap_with_spin_orbit_eV": null, "sizes_of_the_largest_moments_within_atomic_spheres_μB": {"Ir": 0.66, "O": 0.18}}, "ground_state": {"method": "r²SCAN", "program": "The DFT code, and the DFT code for spin–orbit coupling, in r²SCAN's locally collinear form", "energy_above_hull_meV_per_atom": 56, "band_gap_eV": 0.33, "band_gap_with_spin_orbit_eV": 0.12, "magnetic_order": "antiferromagnetic"}, "notes_on_the_results": {"notes": ["HSE06 can hold up moments and open a false gap in a compound of a 4d or 5d metal that is really a metal, as many ruthenates and molybdates are.", "The remaining notes are on the crystal's structure and ground state.", "The two runs' gaps are 0.12 eV with the coupling and 0.33 eV without it. The run with the coupling was started afresh, and also from larger moments. The starts ended within 0.1 meV per atom of each other, and the first is given.", "With spin–orbit coupling, Ir's spin density can point many ways within each atom, and r²SCAN has no unique form for that. The run with it takes the locally collinear form, which follows the spin's direction at each point. The gap and Ir's spin can depend strongly on that choice, and on the code. The projected form, which is the DFT code's default and takes only the spin along one axis, tends to give narrower gaps, and the multicollinear form wider ones. None is known to be the most accurate."]}, "run_times": {"this_property": ["HSE06 single point with band energies (18 atoms, 32 k-points, bands at 3 k-points, spin-polarised): 26 s on 16 vCPUs (AMD EPYC).", "PBEsol+U single point, 4 runs (18 atoms, 12 k-points, spin-polarised): 6 to 11 s each on 4 vCPUs (AMD EPYC), summing to 33 s.", "PBEsol+U search for the lowest filling of the orbitals (18 atoms, 12 k-points, spin-polarised, light settings): 29 s on 4 vCPUs (AMD EPYC).", "HSE06 single point with band energies (18 atoms, 32 k-points, bands at 3 k-points, spin-polarised): 2.1 min on 16 vCPUs (AMD EPYC).", "Together these used 45 vCPU-minutes."]}}